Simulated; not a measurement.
{"formula": "Rb3SbSe3", "space_group": "P2_13", "property": "spin–orbit splittings at the band edges", "method": {"name": "r²SCAN with spin–orbit coupling", "program": "dft", "known_error": "In our tests on 11 semiconductors with no atom heavier than tellurium, r²SCAN's split-off energies were typically 5% under the measured ones (in Carrier and Wei, arXiv:cond-mat/0403409), while its gaps are usually too narrow, and its spin splittings have had only one test against measurement (Sakano et al., arXiv:1205.3005)."}, "notes": ["The bands, and so the gap, were made self-consistent with spin–orbit coupling, with no atom moved.", "Coordinates of k are in the reciprocal axes of the conventional cell.", "The remaining notes are on the crystal's structure and ground state.", "The gap in r²SCAN+rVV10 is typically 20 to 30% too narrow, by our tests."], "structure": {"cell": {"a": 10.095}, "sites": [["Rb", "4a", 0.0733, 0.0733, 0.0733], ["Rb", "4a", 0.3126, 0.3126, 0.3126], ["Rb", "4a", 0.8196, 0.8196, 0.8196], ["Sb", "4a", 0.5293, 0.5293, 0.5293], ["Se", "12b", 0.0036, 0.2135, 0.3965]], "relaxed_in": "r²SCAN+rVV10", "starting_structure": "a measured one from the Crystallography Open Database"}, "values": {"r²SCAN_gap_without_the_coupling_eV": 2.68, "r²SCAN_gap_with_the_coupling_eV": 2.6, "valence_top_at": "near k = (0.37, 0, 0)", "conduction_bottom_at": "near k = (0.42, 0, 0.08)", "valence_spin_splitting_meV": 19, "valence_spin_splitting_coefficient_α_eV_Å": 0.23, "conduction_spin_splitting_meV": 10, "conduction_spin_splitting_coefficient_α_eV_Å": 0.13}, "ground_state": {"method": "r²SCAN+rVV10", "program": "dft", "energy_above_hull_meV_per_atom": 0, "magnetic_order": "none"}, "notes_on_the_results": {"notes": ["Without the coupling, neither edge is a threefold level that lies clear of the other bands, so no split-off energy is given.", "Spins at the valence edge: the band's two branches lie 19 meV apart. The edge lies 0.078 Å⁻¹ from X, where time reversal makes them meet, and 9.3 meV higher than the band there. Near X they part by 2αk, with a linear coefficient α of 0.23 eV Å along [1 0 0] and next to nothing across it. The spins keep mostly to one axis, along [1 0 0]. Their component along it makes up 100% of their squared length, with each direction of k weighted by its splitting squared. The points that are equivalent to it, or nearly, have other axes, and over them all the share is 33%. Rashba's pattern makes up 0% of the spins' squared length, with the same weights.", "Spins at the conduction edge: the band's two branches lie 10 meV apart. The edge lies 0.073 Å⁻¹ from X, where time reversal makes them meet, and 3.9 meV lower than the band there. Near X they part by 2αk, with a linear coefficient α of 0.13 eV Å along [1 0 0] and next to nothing across it. The spins keep mostly to one axis, along [1 0 0]. Their component along it makes up 100% of their squared length, with each direction of k weighted by its splitting squared. The points that are equivalent to it, or nearly, have other axes, and over them all the share is 33%. Rashba's pattern makes up 0% of the spins' squared length, with the same weights."]}, "run_times": {"this_property": ["r²SCAN single point (28 atoms, 3×3×3 k-mesh): 26 s on 4 vCPUs (AMD EPYC).", "r²SCAN single point (28 atoms, 54 k-points): 9 s on 16 vCPUs (AMD EPYC).", "r²SCAN single point with band energies, 4 runs (28 atoms, 3×3×3 k-mesh): from 13 s (bands at 4 k-points) to 31 s (bands at 19 k-points) on 16 vCPUs (AMD EPYC), summing to 98 s.", "r²SCAN+SOC single point with band energies (28 atoms, 3×3×3 k-mesh, with a search for the band edges over many further k-points): 3.8 min on 16 vCPUs (AMD EPYC).", "Together these used 92 vCPU-minutes."]}}